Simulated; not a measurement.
{"formula": "GaRhTaO6", "space_group": "P4_2nm", "property": "refractive index and optical absorption", "method": {"name": "r²SCAN by independent particles, moved to HSE06's gap, without excitons, local fields, phonons or spin–orbit coupling", "program": "dft", "known_error": "We have no test on magnets, and in our tests on 54 other crystals with direct gaps over 1.2 eV, it missed the refractive index measured below the gap by 3% on average."}, "notes": ["Spin–orbit coupling, which is left out, may change the gap and this spectrum.", "The onsets share the error of HSE06's gap. In our one test on a magnet of a 4d or 5d metal HSE06's gap was about 2 eV wider than the measured one, and in 44 magnetic insulators of 3d metals it missed by 0.7 eV on average.", "The remaining notes are on the crystal's structure and ground state.", "The magnetic orders were compared without spin–orbit coupling, which is strong on Rh, and can change which is lowest.", "r²SCAN can choose the wrong magnetic order, or give one to a crystal that really has none."], "caution": "Some of these results are doubtful; see the notes after them.", "structure": {"cell": {"a": 4.605, "c": 9.118}, "sites": [["Ga", "2a", 0, 0, 0], ["Rh", "2a", 0, 0, 0.3331], ["Ta", "2a", 0, 0, 0.6615], ["O", "4c", 0.1948, 0.1948, 0.1665], ["O", "4c", 0.1981, 0.1981, 0.8322], ["O", "4c", 0.2012, 0.2012, 0.5035]], "relaxed_in": "r²SCAN", "starting_structure": "a calculated one from the Alexandria database"}, "values": {"refractive_index_at_long_wavelengths": 2.59, "electronic_permittivity": 6.71, "refractive_index_at_589_nm": 3.61, "refractive_index_at_589_nm_by_polarisation": {"across c": 3.41, "along c": 3.98}, "birefringence_at_long_wavelengths": 0.01, "birefringence_at_589_nm": 0.57, "abbe_number": null, "onset_of_direct_absorption_at_1_per_μm_eV": 1.74, "onset_above_band_gap_eV": 0.18, "onset_of_direct_absorption_at_10_per_μm_eV": 1.79, "direct_absorption_at_589_nm_per_μm": 15, "efficiency_of_an_ideal_solar_cell_0.5_μm_thick_by_direct_absorption_percent": 24.3}, "ground_state": {"method": "r²SCAN", "program": "dft", "energy_above_hull_meV_per_atom": 79, "magnetic_order": "antiferromagnetic"}, "notes_on_the_results": {"notes": ["Every transition is moved up by 1.34 eV, which makes the least direct gap 1.74 eV, as in HSE06. The band gap in HSE06 is 1.56 eV, and without phonons nothing is absorbed between the two.", "The transition across r²SCAN's least direct gap is forbidden or nearly so: its Kane energy 2|p|²/m is under 0.01 eV. No transition at that point up to 3.0 eV higher has a mean Kane energy of 1 eV. But absorption is strong just above that gap, so the transition across the least direct gap doesn't describe the edge.", "The polarisations' onsets lie close together: their spread, from where one reaches 1 per μm to where all do, is 0.02 eV.", "Up to 9 eV, the mean ε₂, smoothed by 0.1 eV, has 5 peaks, of which the lowest in energy and the most prominent are 4.6 at 2.3 eV, 4.5 at 3.4 eV, 7.3 at 5.9 eV and 8.4 at 7.4 eV.", "Light of 589 nm lies above the direct gap, so the index there is the real part of a complex one, which we haven't tested and which can change fast with the wavelength. The mean index doesn't rise from 656 nm to 486, where it is 2.43 and 2.31, so it has no Abbe number.", "Sunlight (AM1.5G) offers 27.0 mA/cm² above the band gap of 1.56 eV, of which a film 500 nm thick on a mirror, with no reflection at its front, absorbs 21.1 by direct transitions. With only the radiative loss of a perfect absorber with that gap, a film's efficiency would be 24.3%. That is as uncertain as the absorption near the edge.", "The shift exceeds the gap that it corrects, so the strength of the absorption near the edge is uncertain. Where that absorption is strong, the index is uncertain too, even at long wavelengths. In a magnet one shift for all transitions is crude, and those within an ion's own shell, which colour many such crystals, are missing.", "HSE06 can hold up moments and open a false gap in a compound of a 4d or 5d metal that is really a metal, as many ruthenates and molybdates are.", "The remaining notes are on the crystal's structure and ground state.", "Without a U, the gap in r²SCAN of a compound with moments on an open d shell can be several times too narrow."]}, "run_times": {"this_property": ["HSE06 single point with band energies, 2 runs (36 atoms, 32 k-points, spin-polarised): 54 s (bands at 1 k-point) and 2.6 min (bands at 5 k-points) on 32 vCPUs (AMD EPYC).", "r²SCAN single point with independent-particle optics (36 atoms, 243 k-points, 289 bands, k·p interpolation between the k-points, spin-polarised): 2.9 min on 16 vCPUs (AMD EPYC).", "r²SCAN single point with independent-particle optics (36 atoms, 243 k-points, 1 k-point for the optics, 81 empty bands, spin-polarised): 70 s on 16 vCPUs (AMD EPYC).", "Together these used 2.9 vCPU-hours."]}}